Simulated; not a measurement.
{"material": "amorphous Si₅₇Ba₂₅Al₁₂B₆ oxynitride with 57% N", "nominal_atomic_percent": {"Al": 5.24, "B": 2.62, "Ba": 10.91, "N": 32.13, "O": 24.24, "Si": 24.87}, "how_its_cells_were_made": "The learned potential PET-MAD-S 1.6 cooled 6 melts of about 99 atoms (starting temperature 4000 to 4400 K) at 110 to 120 K/ps, with its pressure corrected to DFT's, to 45% of their starting temperature, and then to 300 K in a few ps. VASP, in r²SCAN+rVV10 without spin, then relaxed each glass's atoms and volume at 0 K. Springs kept the hot anions from pairing. So fast a quench leaves more disorder than a real glass has, and the composition may really crystallise or unmix.", "caution": "Some of these results are doubtful; see the notes after them.", "cell": "Number 5 of 6. One cell's values scatter about the glass's.", "atoms_in_the_cell": {"Al": 5, "B": 2, "Ba": 11, "N": 31, "O": 23, "Si": 24}, "structure": {"method": "A learned potential's quench, last relaxed in r²SCAN+rVV10 by our DFT code.", "cubic_cell_side_angstrom": 11.278, "positions_angstrom": {"Al": [[11.14, 6.43, 0.42], [3.91, 0.02, 10.14], [10.31, 0.45, 8.78], [1.0, 7.39, 9.0], [1.13, 1.67, 11.17]], "B": [[1.38, 2.92, 2.69], [10.77, 1.42, 2.02]], "Ba": [[9.63, 3.95, 4.2], [0.32, 1.08, 5.68], [4.24, 7.35, 7.94], [5.56, 3.79, 10.03], [6.2, 6.37, 1.77], [0.3, 7.43, 4.8], [2.51, 8.54, 1.04], [7.7, 6.44, 6.29], [6.91, 1.69, 6.91], [6.5, 9.93, 3.44], [9.65, 9.48, 0.92]], "N": [[10.93, 7.58, 10.32], [4.2, 10.17, 5.49], [1.75, 9.89, 6.11], [0.73, 1.88, 1.79], [9.58, 10.08, 9.48], [8.31, 3.02, 0.53], [5.24, 3.09, 2.06], [2.31, 3.76, 1.98], [11.06, 8.19, 7.76], [3.52, 3.91, 5.36], [9.69, 1.63, 7.52], [5.81, 7.43, 10.47], [7.51, 10.32, 7.64], [3.41, 10.74, 8.44], [2.07, 0.18, 10.63], [8.28, 7.91, 9.13], [1.03, 3.11, 4.05], [10.94, 4.19, 8.42], [0.59, 10.92, 8.22], [10.74, 7.28, 1.97], [9.56, 0.95, 2.16], [1.56, 3.43, 10.6], [9.35, 6.36, 4.32], [6.92, 9.99, 10.58], [1.81, 3.22, 7.01], [3.34, 1.18, 6.16], [1.94, 5.99, 8.34], [10.6, 1.95, 10.28], [10.13, 10.11, 6.08], [5.52, 1.2, 4.26], [10.42, 4.73, 11.22]], "O": [[7.6, 2.41, 3.17], [7.76, 8.99, 5.31], [8.76, 3.99, 6.6], [8.68, 5.34, 1.95], [1.98, 8.81, 9.5], [8.12, 7.95, 2.31], [3.88, 4.84, 0.54], [4.29, 9.74, 10.82], [7.91, 1.07, 10.04], [0.8, 5.13, 5.91], [7.75, 5.6, 10.85], [8.52, 3.4, 9.18], [2.42, 8.58, 3.63], [5.32, 1.02, 10.46], [6.07, 3.93, 4.56], [7.1, 0.65, 1.22], [4.23, 5.33, 3.22], [1.61, 6.03, 0.39], [5.42, 8.78, 1.51], [6.49, 5.8, 8.55], [5.13, 6.22, 5.6], [4.67, 2.95, 7.8], [2.84, 11.24, 3.75]], "Si": [[1.79, 3.9, 5.33], [4.09, 0.54, 4.75], [5.96, 2.63, 3.48], [2.21, 4.54, 0.43], [9.28, 6.84, 2.73], [10.01, 8.37, 9.16], [3.2, 10.83, 6.81], [8.83, 4.7, 0.46], [2.72, 9.77, 4.62], [3.46, 2.8, 6.77], [3.96, 4.11, 2.1], [0.19, 9.7, 7.06], [1.86, 10.44, 9.23], [1.11, 4.73, 7.61], [8.91, 2.33, 10.34], [7.13, 6.72, 9.71], [5.64, 8.93, 11.17], [7.92, 9.67, 9.15], [11.23, 3.73, 10.07], [8.14, 1.81, 1.77], [6.73, 0.36, 10.91], [4.74, 4.93, 4.78], [9.56, 3.29, 7.8], [8.53, 9.82, 6.4]]}}, "density": {"method": "The volume that VASP's r²SCAN+rVV10 gave after the learned potential's quench.", "known_error": "It was 4% from the measured density (root mean square) in 45 oxide glasses and dense films.", "g_per_cm3": 3.64}, "thermal_conductivity": {"method": "Calculated by the harmonic theory of Allen and Feldman, in r²SCAN+rVV10 without spin, by our plane-wave PAW DFT code. That relaxed the cell's atoms again at its volume, to 0.003 eV/Å, and found its force constants by perturbation theory, at 500 eV and Γ. They were interpolated to 4×4×4 wavevectors, with the long-ranged forces of the Born charges. A mode's diffusivity sums its couplings to the others by the heat flux, and we gave that sum's delta function a Gaussian's standard deviation of 1.5 meV, which is four spacings of the lower half of the modes. The modes have Bose–Einstein statistics, and the structure is frozen at every temperature. Anharmonicity, the long free paths of sound waves, any electrons' heat and a film's interfaces are left out.", "known_error": "It usually reads low, and it failed its check on films. For about 55 bulk oxide glasses at room temperature, it gave a median 0.8 of the measured value, and 0.65 to 1.1 for eight in ten. About a quarter of those were measured as diffusivities, which we multiplied by our own heat capacities. For 19 oxide and nitride films the median was 0.8 too, but that range was 0.5 to 1.6, and it predicted the changes between one laboratory's films no better than assuming none. In–Zn and In–Ga–Zn oxides read 0.45 to 0.75, and no oxide of Hf or Zr could be checked. Other temperatures are nearly unchecked, and the cold values can be much lower still, as Si₃N₄'s was at 100 K.", "at_300_k_w_per_m_k": 0.58, "along_x_y_and_z_at_300_k_w_per_m_k": [0.606, 0.584, 0.551], "by_temperature_w_per_m_k": {"100 K": 0.277, "150 K": 0.39, "200 K": 0.473, "250 K": 0.534, "300 K": 0.58, "400 K": 0.642, "500 K": 0.68, "600 K": 0.705}}, "dielectric_response": {"method": "Perturbation theory in r²SCAN+rVV10 by our DFT code, on a shifted 2×2×2 mesh, with the ions' part from the harmonic modes at Γ. One soft mode can dominate that part in a cell.", "known_error": "These weren't themselves checked against measurements. In 356 oxide cells both constants were a median 2% above those of a method in VASP, whose static constant erred by about 25% against measured oxides. That one was 1.6 to 1.8 times too high for five of nine films with much La or Zr, and only 0.4 to 0.6 of the four highest measured constants, those of Nb₂O₅, SrTa₂O₆, LaLuO₃ and a bismuth borate.", "electronic_dielectric_constant": 3.36, "static_dielectric_constant": 8.92, "mean_born_charges_e": {"Al": 2.57, "B": 1.8, "Ba": 2.67, "N": -2.27, "O": -1.98, "Si": 2.92}}, "notes_on_the_results": {"caution": ["In this cell, as last relaxed in r²SCAN+rVV10 by our DFT code, boron has only two neighbours within 2 Å at 1 of 2 sites. The learned potential's fast quench often leaves such atoms, which a real glass needn't have. In r²SCAN+rVV10, cells with them typically have a harmonic mode at 1,800 to 2,100 cm⁻¹, which cells without them lack."]}, "run_times": ["r²SCAN+rVV10 relaxation, perturbation theory with a field and Allen–Feldman sums in our DFT code (96 atoms): 393 s on 16 vCPUs (AMD EPYC)."]}